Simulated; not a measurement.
{"title": "Diffusion of Ca through ScAl, by Al vacancies", "series": ["Ca in intermetallic compounds, on a host atom's site", "Guests in ScAl, on the Al site"], "method": "Plane-wave PAW DFT in our DFT code, in a neutral periodic cell of the ideal crystal, of fixed size, at 0 K, with no zero-point energy or spin–orbit coupling. The learned potential PET-OMat-S 1.0 proposed starting structures, and gives none of the values. r²SCAN relaxed them with quicker settings: a 2×2×2 k-mesh, a smearing of 0.2 eV, coarser grids, larger cores for a host's late metals, and plane waves that fade out around 390 eV. r²SCAN's energies are single points at those structures, on a 5×5×5 mesh (interpolated from a coarser one) with that cutoff at 390 eV and a search for lower electronic and magnetic states, and are extrapolated from a smearing of 0.1 eV to none. PBEsol, RPBE and optB86b-vdW gave single points on the coarse mesh, with spin only where r²SCAN has moments and with those structures stretched to each one's own lattice, and take r²SCAN's correction for the mesh.", "search": "The potential found 13 forms and tried 62 paths between them. r²SCAN then made 22 relaxations, screened the saddles that could matter by single points, and made 16 climbing-image elastic bands, from bent starts. No saddle's vibrations were calculated. The search allows one vacancy, within 6.1 Å of the guest, and at most one host atom on a wrong site, so it leaves out clusters of vacancies. This is diffusion through the perfect lattice, while in a real film grain boundaries are often much faster.", "definitions": "The migration barrier is the highest saddle of the lowest path found on which the guest can travel without end, over the defect's lowest form. The pair has to travel as a whole, so the vacancy must also get round the guest, or leave it and come back. A binding energy is positive where the two attract. The activation energies are the highest saddle over the lone guest on its site, with and without the cost of making the vacancy, and hold at low temperature while few guests are paired. But where a vacancy costs less than the binding energy, most guests on these sites are paired in equilibrium, so the one with equilibrium vacancies counts from the pair, and equals the migration barrier. Clusters aren't allowed for. A guest that prefers another sort of site has to pay that difference too. A removed host atom goes to a reservoir at either of two limits. Each is where the host meets that pure element (hexagonal close-packed Sc; face-centred cubic Al) or, if that comes first, where the other element's vacancies cost nothing. Each method has its own limits, which are named as in r²SCAN. These are outer bounds, which ignore antisites, the host's other compounds and any that the guest would form. A relaxation volume is by how much the defect would swell a free crystal, and directions are on the conventional cell's three axes.", "known_errors": "Against measurements, the main method's activation energies with equilibrium vacancies, taken at a pure element's chemical potential or midway between the two and not at these records' narrower limits, were 51% off on average (2.25 eV, and at worst 101% too high, for Mo in MoSi₂) for 10 cases in TiC, ZrC, NbC, NiAl, MoSi₂, TiSi₂, CoSi₂ and TiN, and 9 were too high. That misses our mark for the values. The other functionals erred alike. The cell's size and the search's limits explain a part. The rest, which wasn't tested, is probably that real samples are off stoichiometry, and diffuse by clusters of defects or along boundaries. So diffusion in a real film may be many decades faster. The barrier wasn't checked apart from the other terms. In tests, a final mesh 1.6 times as dense moved 9 barriers by 0.01 eV on average (0.4% of their size, and 0.03 eV at most), and 21 vacancies' formation energies by 0.03 eV on average (1.4% of their size, and 0.13 eV at most). Cells of twice the size moved 14 barriers by 0.09 eV on average (3.0% of their size, and 0.39 eV at most), and 12 vacancies' formation energies by 0.07 eV on average (2.3% of their size, and 0.29 eV at most). VASP in our DFT code's place moved 7 barriers by 0.01 eV on average (0.3% of their size, and 0.02 eV at most), and 4 vacancies' formation energies by 0.01 eV on average (0.3% of their size, and 0.02 eV at most). The search can miss a lower path or form. Of 53 routes that a test searched again, twice as hard and with other potentials, 4 ended with a saddle or a resting form over 0.1 eV lower, and 2 with one that much higher, by up to 23% of the barrier. Binding energies are less sure in proportion. The denser mesh moved 7 of them by 0.03 eV on average (9% of their size, and 0.06 eV at most), and the larger cells moved 10 by 0.04 eV (10%, and 0.14 eV at most).", "doubts": ["Some of these results are doubtful; see the notes after them."], "host": {"name": "ScAl", "structure": "CsCl type", "space_group": "Pm-3m (221)", "r²SCAN lattice constants, Å": [3.371, 3.371, 3.371], "r²SCAN bulk modulus, GPa": 81, "supercell": "108 sites, at least 14.3 Å from their images", "formation energy, eV per atom": {"r²SCAN": -0.49, "PBEsol": -0.47, "RPBE": -0.43, "optB86b-vdW": -0.48}, "r²SCAN mean Bader charges, e": {"Sc": 1.28, "Al": -1.28}, "r²SCAN chemical potentials, in eV from the pure elements'": {"Sc-rich": {"Sc": 0.0, "Al": -0.98}, "Al-rich": {"Sc": -0.98, "Al": 0.0}}}, "values": {"migration barrier, eV": {"r²SCAN": 3.12, "PBEsol": 2.93, "optB86b-vdW": 2.82}, "vacancy's formation energy, eV": {"against pure Al": {"r²SCAN": 1.44, "PBEsol": 1.51, "RPBE": 1.24, "optB86b-vdW": 1.44}, "Sc-rich": {"r²SCAN": 0.45, "PBEsol": 0.58, "RPBE": 0.38, "optB86b-vdW": 0.49}, "Al-rich": {"r²SCAN": 1.44, "PBEsol": 1.51, "RPBE": 1.24, "optB86b-vdW": 1.44}}, "activation energy with equilibrium vacancies, eV": {"Sc-rich": {"PBEsol": 3.18, "RPBE": 2.77, "optB86b-vdW": 2.98}, "Al-rich": {"PBEsol": 4.12, "RPBE": 3.63, "optB86b-vdW": 3.93}}, "r²SCAN binding energy of a pair 5.84 Å apart, partly with the quicker settings, eV": 0.05, "the path's highest hop that moves the guest": {"in which": "the guest moves 2.2 Å", "its top over the lowest pair, eV": {"r²SCAN": 0.75, "PBEsol": 0.64, "RPBE": 0.65, "optB86b-vdW": 0.64}}, "directions": "That barrier is for travel in all three dimensions."}, "rates": {"about": "Each is log₁₀ of a rate in s⁻¹, as ν exp(−E/kT) with that functional's energy. ν is 6.5 THz, the frequency in a sine-shaped well of the limiting hop's r²SCAN height, length and mass. That leaves out the entropy and the number of equivalent hops, which can add two or more decades, and an error of 0.1 eV is 0.75 decades at 400 °C.", "one pair's passages over the highest saddle": {"100 °C": {"r²SCAN": -29.3, "PBEsol": -26.7, "RPBE": -24.4, "optB86b-vdW": -25.3}, "400 °C": {"r²SCAN": -10.6, "PBEsol": -9.1, "RPBE": -7.8, "optB86b-vdW": -8.3}, "800 °C": {"r²SCAN": -1.8, "PBEsol": -0.9, "RPBE": -0.1, "optB86b-vdW": -0.4}}}, "the lowest form, in r²SCAN": {"form": "The guest is on a site of Sc, 0.33 Å from its centre. Empty or shared site: Al (2.6 Å from the guest). An atom of Sc (3.3 Å from the guest) stands on a site of Al.", "guest's nearest atoms' distances, Å": {"Al": [2.95, 2.95, 2.95, 3.05, 3.05, 3.05], "Sc": [3.18, 3.18, 3.18, 3.27, 3.58, 3.59, 3.59]}, "guest's Bader charge, e": 1.16, "guest's Bader volume, Å³": 13.8, "guest's moment, μB": 0.04, "relaxation volume, Å³": 18.9, "atoms around the guest (x y z from it, Å)": "Al 1.93 1.58 -1.58; Al -1.58 1.58 1.94; Al -1.58 -1.94 -1.58; Al 1.91 1.42 1.90; Al -1.42 -1.91 1.90; Al 1.91 -1.91 -1.42; Sc 0.18 -0.18 -3.17; Sc 0.18 3.17 0.18; Sc -3.17 -0.18 0.18; Sc 1.89 -1.89 1.88"}, "the highest saddle, in r²SCAN": {"on a hop in which": "an atom of Al moves 3.41 Å", "that atom's nearest atoms' distances, Å": {"Sc": [2.61, 2.65, 2.67, 2.68]}, "guest's nearest atoms' distances, Å": {"Sc": [3.01, 3.02, 3.03, 3.03, 3.03, 3.07, 3.07, 3.07], "Al": [3.24, 3.25, 3.28, 3.29, 3.29, 3.38]}, "guest's Bader charge, e": 1.08, "guest's Bader volume, Å³": 13.3, "guest's moment, μB": 0.0, "relaxation volume, Å³": 29.1, "atoms around the guest (x y z from it, Å)": "Sc 1.83 -1.70 1.69; Sc -1.55 -1.83 1.83; Sc 1.79 -1.63 -1.82; Sc 1.79 1.82 1.63; Sc -1.88 1.69 -1.68; Sc -1.77 1.80 1.74; Sc -1.78 -1.74 -1.80; Sc 1.79 1.76 -1.77; Al 0.08 -3.24 -0.11; Al 0.09 0.11 3.24; Al -0.07 3.28 -0.07; Al -0.07 0.06 -3.28; Al -3.28 -0.11 0.12; Al 3.38 0.04 -0.04"}, "path": {"about": "Energies here are r²SCAN's with the quicker settings, over form A, which is the lowest with the final ones. These hops can be repeated without end, and each round advances the guest by 2.38 Å along [1 -1 0] on average.", "forms": {"A": {"energy, eV": 0.0, "form": "The guest is on a site of Sc, 0.33 Å from its centre. Empty or shared site: Al (2.6 Å from the guest). An atom of Sc (3.3 Å from the guest) stands on a site of Al."}, "B": {"energy, eV": 0.08, "form": "The guest is on a site of Sc, 0.2 Å from its centre. Empty or shared site: Al (2.7 Å from the guest). An atom of Sc (3.1 Å from the guest) stands on a site of Al."}, "C": {"energy, eV": 0.53, "form": "The guest is on a site of Al, 0.55 Å from its centre. Empty or shared site: Sc (2.4 Å from the guest). An atom of Sc (3.9 Å from the guest) stands on a site of Al."}, "D": {"energy, eV": 0.39, "form": "The guest is on a site of Al, 0.05 Å from its centre. Empty site: Al (4.7 Å from the guest)."}, "E": {"energy, eV": 0.32, "form": "The guest is on a site of Al, 0.08 Å from its centre. Empty site: Al (5.8 Å from the guest)."}}, "hops": [{"from": "A", "to": "B", "in which": "an atom of Al moves 3.5 Å", "top, eV": 2.98}, {"from": "B", "to": "C", "in which": "the guest moves 2.2 Å", "top, eV": 0.71}, {"from": "C", "to": "D", "in which": "an atom of Sc moves 2.29 Å", "top, eV": 1.0}, {"from": "D", "to": "E", "in which": "an atom of Al moves 3.41 Å", "top, eV": 3.08}, {"from": "E", "to": "D", "in which": "an atom of Al moves 3.41 Å", "top, eV": 3.08}, {"from": "D", "to": "C", "in which": "an atom of Sc moves 2.29 Å", "top, eV": 1.0}, {"from": "C", "to": "B", "in which": "the guest moves 2.2 Å", "top, eV": 0.71}, {"from": "B", "to": "A", "in which": "an atom of Al moves 3.5 Å", "top, eV": 2.98}]}, "notes_on_the_results": {"doubts": ["With the highest saddle the whole cell distorts (its far half by 0.11 Å), so that energy may depend much on the cell's size.", "A host atom's hop limits the path, and atoms can take wrong sites well under its top. Cycles with two host atoms on wrong sites weren't tried, so the barrier is an upper bound.", "The host's atoms are arranged otherwise in the lowest pair than round the lone vacancy. The other methods take r²SCAN's choice for each, which may itself make their binding energies differ."]}, "run_times": ["r²SCAN relaxation of the perfect supercell, in our DFT code (108 atoms): 83 s on 16 vCPUs (AMD EPYC).", "r²SCAN single points at the full cutoff, on the fine mesh with a search for lower electronic states, and on the coarse mesh, in our DFT code, 9 runs (107 to 108 atoms): 26 to 50 s each on one H100.", "single points in PBEsol, RPBE, optB86b-vdW, in our DFT code, 4 runs (107 to 108 atoms): 11 to 147 s each on one H100.", "relaxations of a reference crystal or molecule in each functional, in our DFT code, 8 runs (1 to 4 atoms): 5 to 22 s each on 8 vCPUs (AMD EPYC, Intel Xeon, Intel Xeon 6975P-C).", "a search for forms and paths with the learned potential PET-OMat-S 1.0, which only proposes structures (107 atoms): 372 s on 8 vCPUs (Intel Xeon).", "a stretch of the search for the lowest path, which is many r²SCAN relaxations and elastic bands, in our DFT code (107 atoms): 362 s on one H100.", "a search for single sites' forms with the learned potential PET-OMat-S 1.0, which only proposes structures, 2 runs (107 to 108 atoms): 35 to 127 s each on 4 vCPUs (Intel Xeon).", "r²SCAN relaxations of one site, in our DFT code, 2 runs (107 to 108 atoms): 89 to 117 s each on 8 vCPUs (AMD EPYC, AMD EPYC 9755)."]}